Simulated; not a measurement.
{"formula": "As8Te9", "space_group": "R-3m", "property": "lattice thermal conductivity", "of": {"temperature_K": 300}, "method": {"name": "the phonons' Boltzmann equation by relaxation times, with three-phonon and isotope scattering but none by electrons, and wave-like tunnelling between branches, on forces from r²SCAN+rVV10", "program": "The DFT code and phono3py 4.13, with our own scripts for the force constants", "known_error": "In our tests near 300 K, some in PBEsol, crystals that were too anharmonic for this method or had imaginary modes came out at 0.3 to 4 times the measured value."}, "notes": ["An element's sites are numbered in the order in which the structure lists them.", "The supercells' electrons are smeared by 0.2 eV, which weakens any anomaly that comes from the Fermi surface.", "Wavevectors q are in the reciprocal axes of the conventional cell.", "The values leave out spin–orbit coupling."], "caution": "Some of these results are doubtful; see the notes after them.", "structure": {"cell": {"a": 4.025, "c": 98.852}, "sites": [["As", "6c", 0, 0, 0.1202], ["As", "6c", 0, 0, 0.1729], ["As", "6c", 0, 0, 0.3521], ["As", "6c", 0, 0, 0.4159], ["Te", "3a", 0, 0, 0], ["Te", "6c", 0, 0, 0.0664], ["Te", "6c", 0, 0, 0.232], ["Te", "6c", 0, 0, 0.2984], ["Te", "6c", 0, 0, 0.4697]], "relaxed_in": "r²SCAN+rVV10", "starting_structure": "a guess, made by putting other elements into another crystal's structure, and relaxing or resizing it with learned potentials"}, "values": {"conductivity_W_per_m_K": null}, "ground_state": {"method": "r²SCAN+rVV10", "program": "dft", "energy_above_hull_meV_per_atom": 31, "magnetic_order": "none"}, "notes_on_the_results": {"notes": ["The conductivity isn't settled, since the fitted force constants give imaginary phonons, among them one of 17i cm⁻¹ at q = (0, 1/2, 1) (in the Brillouin zone of R-3m), moving the atoms mostly along c, with 89% of its kinetic energy on As (49% on As1 and 40% on As4) and 11% on Te, so the crystal may be unstable at 0 K in this method, though the error from the fit or the k-points can be as large in a soft mode.", "With the imaginary modes simply left out, phono3py gives 0.76 W/(m K) at 300 K, as a mean over directions, with principal values from 0.49 to 0.90. That is by relaxation times and tunnelling, and without four-phonon scattering. It may be far off, and counts as no value. In our test in DFT, five real crystals with modes of up to 110i cm⁻¹ came out at 0.3 to 1.9 times their measured conductivities.", "In r²SCAN+rVV10 the crystal has no gap, or one of under 0.1 eV. Heat that electrons carry, which is most of a good metal's, is left out, and so is their scattering of phonons. In our test, InAs, InSb and black phosphorus, whose calculated gaps are under 0.1 eV, came within 13% of their measured conductivities. Cu, TiC and θ-TaN came within 15% of the lattice's part in published calculations that have that scattering, but W was 4 times as high. Al was about 2 to 3.5 times as high as published even without it. TiN, HfN, TaC and NbC, which were checked for their high values, were 4 to 9 times as high as published lattice parts.", "Its harmonic spectrum, by frozen waves, leaves it unsettled whether any mode is imaginary. The lowest came out at 24i cm⁻¹ at q = (0, 1/2, 1).", "The remaining notes are on the crystal's structure and ground state.", "Learned potentials relaxed some other structures of this formula and put them higher, and DFT didn't calculate them, so one may still be lower."]}, "run_times": {"this_property": ["Drawing of randomly displaced supercells: 2 s on 4 vCPUs (Intel Xeon).", "r²SCAN+rVV10 single point, 86 runs: from 29 s (51 atoms, 16 k-points) to 1.7 min (85 atoms, 12 k-points) on 16 vCPUs (AMD EPYC), summing to 77 min.", "phono3py, harmonic phonons, after a fit of force constants to given forces (17 atoms, 441 q-points): 76 s on 16 vCPUs (AMD EPYC).", "phono3py, phonon Boltzmann transport by relaxation times with three-phonon scattering, after a fit of force constants to given forces (17 atoms, 441 q-points): 6.4 min on 16 vCPUs (AMD EPYC).", "Together these used 23 vCPU-hours."]}}